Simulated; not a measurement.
{"material": "Ti₃SiC₂ on Ga₂AsP(110)", "family": "semiconductors under one contact", "design": {"semiconductor": "Ga2AsP", "face": "(110)", "contact": "Ti3SiC2"}, "name": "Ti₃SiC₂ on Ga₂AsP(110)", "semiconductor": "Ga2AsP", "semiconductor_face": "(110)", "contact": "Ti3SiC2", "contact_structure": "MAX phase", "contact_space_group": "P6_3/mmc", "spin": "none, so any magnetic order is left out", "terminating_element": null, "segregated_element": null, "method": "Periodic cells of alternating semiconductor and contact, each with two interfaces and its own orientation of the contact, which takes the strain. The learned potential PET-MAD chose each cell's endings and arrangement. Our DFT code then relaxed all but the semiconductor's middle in r²SCAN (PAW, 480 eV). A barrier joins r²SCAN's Fermi level to the bulk's HSE06 band edges through the electrostatic potential in that middle, with spin–orbit coupling in the valence edge. It and the interface energy are means of the cell's two interfaces. The interface energy is against the bulk semiconductor and the strained contact, whose strain energy is the learned potential's, at the chemical potentials given, which are in the middle of any range that is left free, and against the pure element for any added atoms. That with no reservoir has each cell at the potentials that favour it least, of those that the two crystals allow with the difference between the two mixed elements held as given. A relaxation has settled once its forces are under 0.12 eV/Å and the next step promises under 0.03 eV, or once they are under 0.35 eV/Å and two steps have gained under 0.03 eV.", "check_against_measurements": {"summary": "The calculated electron barriers were compared with 84 published values, for cleanly laid metals and a few silicides on 16 semiconductors, and their difference between two semiconductors under one contact was 0.42 eV off (root mean square), or 0.38 eV without two partly finished cases. Diamond, SiC, GaN and ZnO were then set aside, as their barriers had been 0.6 to 1.2 eV off in separate checks of changing the contact, and on the other eleven it was 0.30 eV off, against 0.58 eV for predicting none, with barriers that were 0.16 eV too low on average, and nearly 0.4 eV on ZnS, ZnTe and CdTe. The difference between two contacts on one III–V crystal was worse than predicting none, and so was that between two nitrides or other such compounds on Si or Ge. On Ge, counting a later comparison, six of the seven contacts that were calculated under 0.35 eV measure 0.49 to 0.60. The ordered alloys, InAs, GaSb, AlSb, AlP, BP, BAs, BeTe, CdSe, the polar faces of CdS, compound contacts on any of these but Si and Ge, hole barriers, interface energies and the effect of changing the face are unchecked.", "properties": {"electron barrier": {"bar": "missed, with an error in a change of 0.42 eV, against a bar of 0.40 and 1.50 for predicting no change, once two partly finished cases are counted", "least_change_taken_as_resolved": "0.45 eV"}}, "failed": {"a barrier's change between two contacts on one III–V crystal": "an error in a change of 0.22 eV, against a bar of 0.40 and 0.17 for predicting no change", "a barrier's change between two nitrides or other such compounds on Si or Ge": "an error in a change of 0.36 eV, against a bar of 0.40 and 0.26 for predicting no change"}}, "notes": ["arsenic's chemical potential is against its layers as r²SCAN relaxed them, which lie much further apart than in grey arsenic", "every interface is clean and at 0 K; the search lets the outer 3 to 4 Å of each crystal mix, which for a reactive metal can take up most or all of the contact, as that may be only 11 Å thick", "the search is short and can miss the lowest arrangement, and the barriers have no image lowering or band bending", "the k-mesh is shifted to leave out the zone's centre, so states at a band's very edge aren't sampled; a negative barrier means that the Fermi level lies in the band, and its size is rough", "VASP supplied the band edges' small steps from the k-mesh to the true extrema, and the spin–orbit shift", "the two mixed elements' chemical potentials differ as the energies of formation of GaAs and GaP do, or as nearly as the contact allows", "Ga₂AsP is an ordered crystal, which stands for the alloy with equal parts"], "caution": "Some of these results are doubtful; see the notes after them.", "electron_barrier_eV": 0.76, "hole_barrier_eV": 1.04, "hse06_band_gap_eV": 1.81, "interface_energy_J_per_m2": -0.76, "interface_energy_with_no_reservoir_J_per_m2": 1.25, "values_are": "means over the cells", "cells_without_a_result": 0, "barrier_standard_error_eV": 0.08, "barrier_standard_error_is": "from the 0.14 eV by which such a contact's cells usually scatter", "chemical_potentials_against_the_elements_eV": {"Ga": -0.44, "As": -0.44, "P": -0.59, "Ti": -0.65, "Si": -1.95, "C": -0.97}, "cells": [{"contact_face": "(0001)", "contact_strains_percent": [4.7, 2.5], "area_angstrom2": 87.4, "formula": "C40As29Ga52P25Si10Ti61", "electron_barrier_eV": 0.75, "hole_barrier_eV": 1.05, "interface_energy_J_per_m2": -0.75, "k_mesh": [6, 2, 1], "largest_force_eV_per_angstrom": 0.077, "relaxation_settled": true, "thickest_mixed_layer_angstrom": 0.5, "contact_atoms": 111, "contact_atoms_over_3.6_angstrom_from_the_semiconductors": 76, "structure_from_the_learned_potential": {"lattice_angstrom": [[0.0, 5.561, 0.0], [-15.722, 0.0, 0.0], [3.764, -2.774, 41.31]], "species": ["Ti", "Ti", "Ti", "Ti", "Ti", "Ti", "Ti", "Ti", "Ti", "Ti", "C", "C", "C", "C", "C", "C", "C", "C", "C", "C", "Ti", "Ti", "Ti", "Ti", "Ti", "Ti", "Ti", "Ti", "Ti", "Ti", "As", "As", "Ga", "Ga", "As", "As", "As", "Ga", "Ga", "Ti", "Ga", "P", "P", "Ga", "Ga", "P", "P", "Ga", "Ga", "Ga", "Ga", "Ga", "As", "As", "As", "As", "Ga", "P", "Ga", "P", "Ga", "P", "Ga", "P", "As", "Ga", "As", "Ga", "As", "Ga", "As", "Ga", "Ga", "P", "Ga", "P", "Ga", "P", "Ga", "P", "As", "Ga", "As", "Ga", "As", "Ga", "As", "Ga", "Ga", "P", "Ga", "P", "Ga", "P", "Ga", "P", "As", "Ga", "As", "Ga", "As", "Ga", "As", "Ga", "Ga", "P", "Ga", "P", "Ga", "P", "Ga", "P", "As", "As", "As", "As", "Ga", "Ga", "Ga", "Ga", "Ga", "Ga", "Ga", "P", "P", "P", "Ga", "P", "Ga", "Ga", "Ga", "As", "As", "Ga", "As", "As", "P", "Ti", "Ti", "Ti", "Ti", "Ti", "Ti", "Ti", "Ti", "Ti", "Ti", "C", "C", "C", "C", "C", "C", "C", "C", "C", "C", "Ti", "Ti", "Ti", "Ti", "Ti", "Ti", "Ti", "Ti", "Ti", "Ti", "C", "C", "C", "C", "C", "C", "C", "C", "C", "C", "Ti", "Ti", "Ti", "Ti", "Ti", "Ti", "Ti", "Ti", "Ti", "Ti", "Si", "Si", "Si", "Si", "Si", "Si", "Si", "Si", "Si", "Si", "Ti", "Ti", "Ti", "Ti", "Ti", "Ti", "Ti", "Ti", "Ti", "Ti", "C", "C", "C", "C", "C", "C", "C", "C", "C", "C"], "cartesian_positions_angstrom": [[-3.918, 1.822, -16.373], [-2.346, 4.657, -16.369], [-5.489, 4.658, -16.363], [-0.77, 1.848, -16.355], [-7.063, 1.849, -16.346], [-14.919, 4.649, -16.33], [-8.635, 4.65, -16.322], [-13.352, 1.872, -16.314], [-11.777, 4.655, -16.31], [-10.202, 1.872, -16.309], [-3.916, 3.74, -15.151], [-0.784, 3.722, -15.101], [-7.05, 3.724, -15.093], [-2.354, 0.906, -15.085], [-5.477, 0.907, -15.079], [-14.926, 0.931, -15.044], [-8.63, 0.932, -15.036], [-13.364, 3.736, -15.023], [-10.192, 3.737, -15.019], [-11.779, 0.945, -15.02], [-2.401, 2.791, -14.127], [-5.431, 2.792, -14.122], [-14.99, 2.793, -14.022], [-8.566, 2.793, -14.016], [-11.779, 2.808, -14.002], [-0.791, 5.54, -14.009], [-7.041, 5.544, -14.001], [-3.913, 5.518, -13.99], [-13.359, 5.593, -13.962], [-10.2, 5.592, -13.959], [-5.617, 4.475, -12.082], [-2.209, 4.457, -12.08], [-1.25, 1.885, -12.012], [-6.607, 1.919, -12.006], [-8.717, 4.512, -11.988], [-14.84, 4.512, -11.991], [-11.78, 4.516, -11.945], [-10.105, 2.204, -11.876], [-13.465, 2.201, -11.879], [-3.928, 2.739, -11.41], [-3.918, 5.366, -10.095], [-5.847, 1.352, -9.827], [-1.993, 1.349, -9.826], [-15.597, 5.597, -9.859], [-7.97, 5.602, -9.858], [-9.888, 1.42, -9.692], [-13.68, 1.418, -9.694], [-11.784, 5.585, -9.702], [-1.946, 2.719, -7.866], [-5.901, 2.719, -7.867], [-9.822, 2.765, -7.775], [-13.747, 2.764, -7.775], [-3.924, 4.14, -7.944], [0.001, 4.162, -7.895], [-7.848, 4.165, -7.894], [-11.785, 4.156, -7.786], [-11.789, 0.073, -5.858], [-13.771, 1.376, -5.873], [-7.839, 0.037, -5.898], [-9.806, 1.376, -5.873], [-3.928, 0.033, -5.918], [-5.887, 1.385, -5.908], [-0.016, 0.036, -5.899], [-1.969, 1.384, -5.908], [-11.791, 4.171, -3.931], [-13.756, 2.732, -3.931], [-7.861, 4.171, -3.931], [-9.826, 2.732, -3.931], [-3.93, 4.171, -3.931], [-5.896, 2.732, -3.931], [0.0, 4.171, -3.931], [-1.965, 2.732, -3.931], [-11.791, 0.049, -1.965], [-13.756, 1.39, -1.965], [-7.861, 0.049, -1.965], [-9.826, 1.39, -1.965], [-3.93, 0.049, -1.965], [-5.896, 1.39, -1.965], [0.0, 0.049, -1.965], [-1.965, 1.39, -1.965], [-11.791, 4.171, 0.0], [-13.756, 2.732, 0.0], [-7.861, 4.171, 0.0], [-9.826, 2.732, 0.0], [-3.93, 4.171, 0.0], [-5.896, 2.732, 0.0], [0.0, 4.171, 0.0], [-1.965, 2.732, 0.0], [-11.791, 0.049, 1.965], [-13.756, 1.39, 1.965], [-7.861, 0.049, 1.965], [-9.826, 1.39, 1.965], [-3.93, 0.049, 1.965], [-5.896, 1.39, 1.965], [0.0, 0.049, 1.965], [-1.965, 1.39, 1.965], [-11.791, 4.171, 3.931], [-13.756, 2.732, 3.931], [-7.861, 4.171, 3.931], [-9.826, 2.732, 3.931], [-3.93, 4.171, 3.931], [-5.896, 2.732, 3.931], [0.0, 4.171, 3.931], [-1.965, 2.732, 3.931], [-11.766, 0.033, 5.905], [-13.747, 1.361, 5.863], [-7.88, 0.009, 5.951], [-9.818, 1.394, 5.933], [-3.954, 0.06, 5.876], [-5.922, 1.386, 5.906], [0.001, 0.056, 5.862], [-1.972, 1.368, 5.853], [-0.009, 4.153, 7.797], [-3.914, 4.157, 7.82], [-11.813, 4.121, 7.872], [-7.874, 4.154, 8.001], [-1.962, 2.749, 7.749], [-13.783, 2.733, 7.77], [-5.884, 2.755, 7.848], [-9.844, 2.689, 7.946], [-0.03, 5.599, 9.713], [-3.833, 5.601, 9.742], [-11.924, 5.561, 9.806], [-1.928, 1.43, 9.692], [-13.84, 1.413, 9.713], [-5.771, 1.406, 9.781], [-7.773, 5.614, 9.988], [-9.916, 1.296, 9.892], [-1.812, 2.35, 11.841], [-14.132, 2.341, 11.851], [-5.252, 2.283, 11.9], [-3.563, 4.48, 11.941], [-0.121, 4.503, 11.924], [-10.613, 2.259, 11.945], [-12.449, 4.476, 11.986], [-6.807, 4.46, 12.071], [-9.394, 4.386, 12.248], [-1.749, 5.572, 13.884], [-14.244, 5.575, 13.901], [-4.954, 5.604, 13.978], [-11.061, 5.583, 14.013], [-0.13, 2.815, 13.96], [-3.375, 2.816, 13.999], [-12.622, 2.808, 14.033], [-8.045, 5.497, 14.154], [-6.489, 2.832, 14.184], [-9.546, 2.837, 14.246], [-0.142, 0.932, 14.942], [-3.322, 0.938, 14.984], [-1.739, 3.746, 14.967], [-14.264, 3.743, 14.986], [-12.692, 0.934, 15.02], [-4.898, 3.755, 15.079], [-6.462, 0.942, 15.121], [-9.569, 0.927, 15.168], [-11.132, 3.748, 15.142], [-8.004, 3.741, 15.252], [-0.148, 4.67, 16.25], [-1.724, 1.869, 16.254], [-14.292, 1.867, 16.274], [-3.296, 4.673, 16.287], [-12.726, 4.668, 16.32], [-4.859, 1.861, 16.356], [-11.166, 1.849, 16.395], [-6.42, 4.68, 16.417], [-8.001, 1.848, 16.442], [-9.597, 4.678, 16.45], [-11.174, 5.583, 17.66], [-9.592, 2.792, 17.684], [-14.311, 5.581, 17.555], [-12.746, 2.796, 17.597], [-1.714, 5.582, 17.536], [-0.152, 2.799, 17.523], [-4.841, 5.587, 17.625], [-3.276, 2.799, 17.563], [-8.002, 5.585, 17.702], [-6.415, 2.794, 17.663], [-11.183, 3.721, 18.71], [-9.592, 0.955, 18.754], [-14.323, 3.724, 18.628], [-12.763, 0.947, 18.677], [-1.707, 3.725, 18.61], [-0.156, 0.949, 18.606], [-4.829, 3.724, 18.681], [-3.26, 0.95, 18.646], [-7.999, 3.725, 18.732], [-6.407, 0.953, 18.737], [-12.783, 4.663, 20.649], [-11.204, 1.893, 20.675], [-0.172, 4.675, 20.622], [-14.361, 1.889, 20.634], [-3.254, 4.673, 20.642], [-1.699, 1.891, 20.629], [-6.406, 4.642, 20.682], [-4.806, 1.904, 20.667], [-9.592, 4.639, 20.688], [-7.994, 1.909, 20.695], [-11.158, 3.728, 22.638], [-9.584, 0.948, 22.641], [-14.308, 3.724, 22.614], [-12.739, 0.94, 22.626], [-1.729, 3.724, 22.618], [-0.158, 0.931, 22.626], [-4.864, 3.727, 22.647], [-3.292, 0.94, 22.636], [-8.008, 3.734, 22.662], [-6.433, 0.948, 22.646], [-11.158, 5.579, 23.707], [-9.584, 2.801, 23.722], [-14.304, 5.566, 23.687], [-12.73, 2.795, 23.69], [-1.727, 5.565, 23.693], [-0.156, 2.79, 23.674], [-4.867, 5.578, 23.717], [-3.298, 2.795, 23.7], [-8.01, 5.589, 23.729], [-6.438, 2.8, 23.728]]}, "structure_relaxed_in_r2scan": {"lattice_angstrom": [[0.0, 5.561, 0.0], [-15.722, 0.0, 0.0], [3.487, -2.656, 41.325]], "species": ["Ti", "Ti", "Ti", "Ti", "Ti", "Ti", "Ti", "Ti", "Ti", "Ti", "C", "C", "C", "C", "C", "C", "C", "C", "C", "C", "Ti", "Ti", "Ti", "Ti", "Ti", "Ti", "Ti", "Ti", "Ti", "Ti", "As", "As", "Ga", "Ga", "As", "As", "As", "Ga", "Ga", "Ti", "Ga", "P", "P", "Ga", "Ga", "P", "P", "Ga", "Ga", "Ga", "Ga", "Ga", "As", "As", "As", "As", "Ga", "P", "Ga", "P", "Ga", "P", "Ga", "P", "As", "Ga", "As", "Ga", "As", "Ga", "As", "Ga", "Ga", "P", "Ga", "P", "Ga", "P", "Ga", "P", "As", "Ga", "As", "Ga", "As", "Ga", "As", "Ga", "Ga", "P", "Ga", "P", "Ga", "P", "Ga", "P", "As", "Ga", "As", "Ga", "As", "Ga", "As", "Ga", "Ga", "P", "Ga", "P", "Ga", "P", "Ga", "P", "As", "As", "As", "As", "Ga", "Ga", "Ga", "Ga", "Ga", "Ga", "Ga", "P", "P", "P", "Ga", "P", "Ga", "Ga", "Ga", "As", "As", "Ga", "As", "As", "P", "Ti", "Ti", "Ti", "Ti", "Ti", "Ti", "Ti", "Ti", "Ti", "Ti", "C", "C", "C", "C", "C", "C", "C", "C", "C", "C", "Ti", "Ti", "Ti", "Ti", "Ti", "Ti", "Ti", "Ti", "Ti", "Ti", "C", "C", "C", "C", "C", "C", "C", "C", "C", "C", "Ti", "Ti", "Ti", "Ti", "Ti", "Ti", "Ti", "Ti", "Ti", "Ti", "Si", "Si", "Si", "Si", "Si", "Si", "Si", "Si", "Si", "Si", "Ti", "Ti", "Ti", "Ti", "Ti", "Ti", "Ti", "Ti", "Ti", "Ti", "C", "C", "C", "C", "C", "C", "C", "C", "C", "C"], "cartesian_positions_angstrom": [[-3.926, 1.815, -16.328], [-2.354, 4.631, -16.308], [-5.498, 4.634, -16.303], [-0.787, 1.833, -16.3], [-7.063, 1.833, -16.29], [-14.93, 4.632, -16.281], [-8.637, 4.634, -16.27], [-13.359, 1.857, -16.263], [-11.784, 4.64, -16.259], [-10.206, 1.858, -16.259], [-3.925, 3.728, -15.071], [-0.797, 3.702, -15.037], [-7.05, 3.704, -15.026], [-2.364, 0.884, -15.032], [-5.483, 0.885, -15.025], [-14.944, 0.915, -14.992], [-8.628, 0.914, -14.981], [-13.368, 3.711, -14.978], [-10.201, 3.713, -14.973], [-11.786, 0.938, -14.97], [-2.421, 2.755, -14.038], [-5.425, 2.754, -14.031], [-14.997, 2.772, -13.97], [-8.577, 2.775, -13.963], [-11.786, 2.79, -13.939], [-0.807, 5.523, -13.94], [-7.04, 5.524, -13.929], [-3.921, 5.54, -13.926], [-13.364, 5.572, -13.922], [-10.211, 5.571, -13.914], [-5.575, 4.393, -11.995], [-2.257, 4.388, -11.997], [-1.13, 1.926, -11.967], [-6.75, 1.958, -11.956], [-8.803, 4.529, -11.941], [-14.776, 4.515, -11.944], [-11.82, 4.519, -11.922], [-9.985, 2.084, -11.845], [-13.541, 2.105, -11.847], [-3.926, 2.33, -11.495], [-3.929, 5.432, -10.216], [-5.959, 1.365, -9.819], [-1.906, 1.362, -9.817], [-15.613, 5.561, -9.823], [-7.965, 5.554, -9.818], [-9.886, 1.368, -9.641], [-13.692, 1.375, -9.647], [-11.791, 5.563, -9.675], [-1.961, 2.738, -7.889], [-5.896, 2.735, -7.888], [-9.826, 2.744, -7.752], [-13.754, 2.745, -7.753], [-3.93, 4.183, -8.023], [0.005, 4.15, -7.854], [-7.862, 4.146, -7.85], [-11.79, 4.132, -7.761], [-11.791, 0.065, -5.86], [-13.769, 1.367, -5.85], [-7.834, 0.051, -5.898], [-9.812, 1.367, -5.849], [-3.929, 0.025, -5.96], [-5.876, 1.397, -5.911], [-0.025, 0.051, -5.898], [-1.982, 1.399, -5.912], [-11.791, 4.171, -3.931], [-13.756, 2.732, -3.931], [-7.861, 4.171, -3.931], [-9.826, 2.732, -3.931], [-3.93, 4.171, -3.931], [-5.896, 2.732, -3.931], [0.0, 4.171, -3.931], [-1.965, 2.732, -3.931], [-11.791, 0.049, -1.965], [-13.756, 1.39, -1.965], [-7.861, 0.049, -1.965], [-9.826, 1.39, -1.965], [-3.93, 0.049, -1.965], [-5.896, 1.39, -1.965], [0.0, 0.049, -1.965], [-1.965, 1.39, -1.965], [-11.791, 4.171, 0.0], [-13.756, 2.732, 0.0], [-7.861, 4.171, 0.0], [-9.826, 2.732, 0.0], [-3.93, 4.171, 0.0], [-5.896, 2.732, 0.0], [0.0, 4.171, 0.0], [-1.965, 2.732, 0.0], [-11.791, 0.049, 1.965], [-13.756, 1.39, 1.965], [-7.861, 0.049, 1.965], [-9.826, 1.39, 1.965], [-3.93, 0.049, 1.965], [-5.896, 1.39, 1.965], [0.0, 0.049, 1.965], [-1.965, 1.39, 1.965], [-11.791, 4.171, 3.931], [-13.756, 2.732, 3.931], [-7.861, 4.171, 3.931], [-9.826, 2.732, 3.931], [-3.93, 4.171, 3.931], [-5.896, 2.732, 3.931], [0.0, 4.171, 3.931], [-1.965, 2.732, 3.931], [-11.778, 0.03, 5.929], [-13.757, 1.371, 5.87], [-7.889, 0.023, 5.934], [-9.829, 1.402, 5.93], [-3.948, 0.062, 5.874], [-5.919, 1.375, 5.869], [-0.01, 0.065, 5.871], [-1.98, 1.383, 5.854], [-0.034, 4.18, 7.816], [-3.933, 4.18, 7.821], [-11.832, 4.127, 7.908], [-7.857, 4.126, 7.92], [-1.984, 2.761, 7.766], [-13.811, 2.743, 7.791], [-5.879, 2.74, 7.797], [-9.842, 2.697, 7.964], [-0.084, 5.624, 9.756], [-3.897, 5.63, 9.761], [-11.961, 5.593, 9.854], [-1.987, 1.459, 9.716], [-13.889, 1.444, 9.745], [-5.817, 1.447, 9.754], [-7.743, 5.573, 9.893], [-9.848, 1.191, 9.824], [-1.975, 2.409, 11.864], [-14.23, 2.367, 11.884], [-5.466, 2.421, 11.87], [-3.722, 4.563, 11.969], [-0.202, 4.567, 11.972], [-9.854, 1.673, 12.095], [-12.569, 4.604, 12.07], [-7.052, 4.626, 12.095], [-9.966, 4.443, 12.236], [-2.001, 5.647, 13.902], [-14.511, 5.67, 13.976], [-5.219, 5.666, 13.952], [-11.371, 5.664, 14.126], [-0.365, 2.89, 13.99], [-3.627, 2.887, 13.979], [-12.903, 2.899, 14.126], [-8.376, 5.651, 14.094], [-6.831, 2.902, 14.101], [-9.873, 2.929, 14.245], [-0.406, 1.026, 14.986], [-3.598, 1.024, 14.974], [-2.002, 3.823, 14.975], [-14.536, 3.83, 15.05], [-12.979, 1.043, 15.101], [-5.194, 3.828, 15.034], [-6.76, 1.039, 15.076], [-9.87, 1.03, 15.232], [-11.429, 3.845, 15.218], [-8.31, 3.846, 15.194], [-0.433, 4.758, 16.292], [-2.006, 1.959, 16.27], [-14.581, 1.962, 16.34], [-3.581, 4.757, 16.282], [-13.021, 4.765, 16.4], [-5.157, 1.96, 16.322], [-11.441, 1.955, 16.46], [-6.716, 4.768, 16.379], [-8.294, 1.951, 16.442], [-9.866, 4.776, 16.48], [-11.452, 5.686, 17.709], [-9.864, 2.897, 17.709], [-14.602, 5.677, 17.606], [-13.031, 2.895, 17.657], [-2.012, 5.672, 17.549], [-0.449, 2.895, 17.564], [-5.138, 5.678, 17.594], [-3.572, 2.892, 17.551], [-8.277, 5.684, 17.695], [-6.705, 2.895, 17.642], [-11.461, 3.832, 18.754], [-9.862, 1.053, 18.778], [-14.62, 3.823, 18.676], [-13.043, 1.053, 18.728], [-2.014, 3.821, 18.625], [-0.46, 1.042, 18.639], [-5.122, 3.822, 18.659], [-3.566, 1.045, 18.632], [-8.268, 3.833, 18.743], [-6.693, 1.051, 18.717], [-13.083, 4.771, 20.704], [-11.414, 2.0, 20.733], [-0.439, 4.754, 20.669], [-14.658, 1.927, 20.69], [-3.607, 4.737, 20.674], [-2.034, 1.999, 20.672], [-6.66, 4.764, 20.716], [-5.092, 1.963, 20.698], [-9.851, 4.684, 20.738], [-8.287, 2.008, 20.739], [-11.438, 3.83, 22.713], [-9.859, 1.048, 22.719], [-14.594, 3.818, 22.683], [-13.014, 1.048, 22.695], [-2.019, 3.824, 22.681], [-0.45, 1.037, 22.688], [-5.153, 3.826, 22.72], [-3.585, 1.044, 22.707], [-8.285, 3.836, 22.734], [-6.718, 1.053, 22.721], [-11.442, 5.682, 23.775], [-9.867, 2.903, 23.801], [-14.592, 5.667, 23.758], [-13.018, 2.898, 23.763], [-2.015, 5.666, 23.763], [-0.446, 2.893, 23.742], [-5.152, 5.679, 23.789], [-3.581, 2.897, 23.776], [-8.29, 5.686, 23.801], [-6.718, 2.902, 23.805]]}}, {"contact_face": "(0001)", "contact_strains_percent": [2.0, -4.4], "area_angstrom2": 87.4, "formula": "C44As29Ga52P25Si11Ti66", "electron_barrier_eV": 0.86, "hole_barrier_eV": 0.94, "interface_energy_J_per_m2": -0.78, "k_mesh": [4, 2, 1], "largest_force_eV_per_angstrom": 0.06, "relaxation_settled": true, "thickest_mixed_layer_angstrom": 0.0, "contact_atoms": 121, "contact_atoms_over_3.6_angstrom_from_the_semiconductors": 79, "structure_from_the_learned_potential": {"lattice_angstrom": [[7.861, 0.0, 0.0], [0.0, 11.122, 0.0], [0.38, -4.147, 41.961]], "species": ["Ti", "Ti", "Ti", "Ti", "Ti", "Ti", "Ti", "Ti", "Ti", "Ti", "Ti", "C", "C", "C", "C", "C", "C", "C", "C", "C", "C", "C", "Ti", "Ti", "Ti", "Ti", "Ti", "Ti", "Ti", "Ti", "Ti", "Ti", "Ti", "P", "As", "As", "As", "Ga", "Ga", "Ga", "As", "Ga", "Ga", "P", "P", "Ga", "Ga", "P", "P", "Ga", "Ga", "Ga", "As", "Ga", "Ga", "As", "As", "As", "Ga", "P", "Ga", "P", "Ga", "P", "Ga", "P", "As", "Ga", "As", "Ga", "As", "Ga", "As", "Ga", "Ga", "P", "Ga", "P", "Ga", "P", "Ga", "P", "As", "Ga", "As", "Ga", "As", "Ga", "As", "Ga", "Ga", "P", "Ga", "P", "Ga", "P", "Ga", "P", "As", "Ga", "As", "Ga", "As", "Ga", "As", "Ga", "Ga", "P", "Ga", "P", "Ga", "P", "Ga", "P", "As", "As", "As", "Ga", "As", "Ga", "Ga", "Ga", "Ga", "P", "Ga", "Ga", "P", "P", "Ga", "P", "Ga", "As", "Ga", "Ga", "Ga", "As", "As", "As", "As", "Ti", "Ti", "Ti", "Ti", "Ti", "Ti", "Ti", "Ti", "Ti", "Ti", "Ti", "C", "C", "C", "C", "C", "C", "C", "C", "C", "C", "C", "Ti", "Ti", "Ti", "Ti", "Ti", "Ti", "Ti", "Ti", "Ti", "Ti", "Ti", "C", "C", "C", "C", "C", "C", "C", "C", "C", "C", "C", "Ti", "Ti", "Ti", "Ti", "Ti", "Ti", "Ti", "Ti", "Ti", "Ti", "Ti", "Si", "Si", "Si", "Si", "Si", "Si", "Si", "Si", "Si", "Si", "Si", "Ti", "Ti", "Ti", "Ti", "Ti", "Ti", "Ti", "Ti", "Ti", "Ti", "Ti", "C", "C", "C", "C", "C", "C", "C", "C", "C", "C", "C"], "cartesian_positions_angstrom": [[3.819, 2.939, -16.546], [5.984, 0.897, -16.522], [0.96, 1.9, -16.518], [1.68, 4.954, -16.516], [6.678, 3.951, -16.52], [3.101, 11.003, -16.503], [7.391, 6.974, -16.494], [5.251, 8.986, -16.486], [2.406, 7.994, -16.481], [0.265, 10.012, -16.483], [4.548, 5.988, -16.481], [4.296, 1.231, -15.26], [7.859, 5.283, -15.255], [7.15, 2.237, -15.239], [2.142, 3.27, -15.227], [5.02, 4.311, -15.193], [3.585, 9.334, -15.177], [0.742, 8.326, -15.174], [6.451, 10.35, -15.174], [2.866, 6.315, -15.174], [5.721, 7.308, -15.156], [1.444, 11.338, -15.157], [5.431, 2.57, -14.208], [2.638, 1.626, -14.173], [0.43, 3.58, -14.161], [6.932, 8.684, -14.123], [4.756, 10.702, -14.13], [1.171, 6.602, -14.12], [3.346, 4.613, -14.099], [7.634, 0.588, -14.04], [1.908, 9.658, -14.014], [6.208, 5.652, -14.006], [4.037, 7.64, -13.981], [4.422, 5.789, -12.251], [3.844, 2.858, -12.173], [0.353, 5.005, -12.129], [0.043, 9.927, -12.016], [6.031, 1.494, -11.962], [1.332, 2.225, -11.922], [1.996, 7.982, -11.884], [3.782, 9.834, -11.922], [5.772, 8.059, -11.817], [4.049, 5.818, -9.897], [1.784, 1.3, -9.781], [2.031, 7.061, -9.724], [0.084, 5.736, -9.823], [3.783, 11.098, -9.794], [6.012, 7.107, -9.675], [5.869, 1.127, -9.696], [7.823, 10.943, -9.706], [5.888, 2.732, -7.921], [1.944, 2.743, -7.906], [3.93, 4.167, -8.055], [2.015, 8.276, -7.725], [5.911, 8.337, -7.714], [7.851, 4.176, -7.955], [3.921, 9.729, -7.802], [0.047, 9.653, -7.716], [7.878, 0.095, -5.866], [5.875, 6.901, -5.86], [7.846, 5.571, -5.919], [5.901, 1.423, -5.918], [3.936, 0.079, -5.876], [1.974, 6.873, -5.856], [3.933, 5.526, -5.958], [1.98, 1.433, -5.911], [7.861, 9.732, -3.931], [5.896, 8.293, -3.931], [7.861, 4.171, -3.931], [5.896, 2.732, -3.931], [3.93, 9.732, -3.931], [1.965, 8.293, -3.931], [3.93, 4.171, -3.931], [1.965, 2.732, -3.931], [7.861, 0.049, -1.965], [5.896, 6.951, -1.965], [7.861, 5.61, -1.965], [5.896, 1.39, -1.965], [3.93, 0.049, -1.965], [1.965, 6.951, -1.965], [3.93, 5.61, -1.965], [1.965, 1.39, -1.965], [7.861, 9.732, 0.0], [5.896, 8.293, 0.0], [7.861, 4.171, 0.0], [5.896, 2.732, 0.0], [3.93, 9.732, 0.0], [1.965, 8.293, 0.0], [3.93, 4.171, 0.0], [1.965, 2.732, 0.0], [7.861, 0.049, 1.965], [5.896, 6.951, 1.965], [7.861, 5.61, 1.965], [5.896, 1.39, 1.965], [3.93, 0.049, 1.965], [1.965, 6.951, 1.965], [3.93, 5.61, 1.965], [1.965, 1.39, 1.965], [7.861, 9.732, 3.931], [5.896, 8.293, 3.931], [7.861, 4.171, 3.931], [5.896, 2.732, 3.931], [3.93, 9.732, 3.931], [1.965, 8.293, 3.931], [3.93, 4.171, 3.931], [1.965, 2.732, 3.931], [7.856, 0.071, 5.883], [5.898, 6.871, 5.857], [7.859, 5.529, 5.946], [5.902, 1.431, 5.911], [3.943, 0.092, 5.865], [1.94, 6.903, 5.862], [3.907, 5.569, 5.921], [1.964, 1.412, 5.914], [3.972, 9.653, 7.717], [7.84, 9.722, 7.812], [3.9, 4.181, 7.965], [1.976, 8.339, 7.716], [7.851, 4.138, 8.017], [5.93, 8.27, 7.731], [5.844, 2.737, 7.906], [1.96, 2.711, 7.92], [3.887, 10.921, 9.721], [1.935, 1.109, 9.71], [0.1, 5.814, 9.794], [7.697, 11.104, 9.799], [2.057, 7.129, 9.692], [5.933, 7.04, 9.728], [3.976, 5.724, 9.856], [5.696, 1.297, 9.791], [1.787, 8.132, 11.833], [7.646, 9.853, 11.931], [5.945, 7.915, 11.907], [5.275, 2.214, 11.94], [2.156, 1.448, 11.981], [3.95, 9.852, 12.028], [4.274, 4.931, 12.148], [0.524, 5.647, 12.196], [7.802, 2.769, 12.209], [0.132, 7.545, 14.024], [5.847, 9.562, 14.043], [2.308, 5.534, 14.061], [3.717, 0.491, 14.068], [0.853, 10.595, 14.145], [5.129, 6.504, 14.145], [7.283, 4.499, 14.153], [3.019, 8.579, 14.149], [4.377, 3.482, 14.186], [6.584, 1.52, 14.188], [1.52, 2.466, 14.243], [5.392, 11.238, 15.181], [1.814, 7.206, 15.184], [7.534, 9.233, 15.194], [2.542, 10.245, 15.202], [4.693, 8.224, 15.2], [6.817, 6.213, 15.206], [1.106, 4.206, 15.23], [6.089, 3.162, 15.258], [3.24, 2.135, 15.269], [0.382, 1.123, 15.279], [3.952, 5.182, 15.286], [4.214, 9.908, 16.51], [0.636, 5.885, 16.512], [6.356, 7.893, 16.508], [1.34, 8.885, 16.514], [7.053, 10.901, 16.526], [3.483, 6.873, 16.521], [4.911, 1.796, 16.544], [2.769, 3.845, 16.55], [2.071, 0.791, 16.549], [5.63, 4.85, 16.547], [7.767, 2.829, 16.576], [2.302, 5.53, 17.835], [7.309, 4.519, 17.84], [4.447, 3.499, 17.846], [3.018, 8.558, 17.824], [0.161, 7.55, 17.824], [5.162, 6.539, 17.828], [3.737, 0.459, 17.841], [0.872, 10.57, 17.833], [5.877, 9.563, 17.828], [1.588, 2.486, 17.852], [6.59, 1.472, 17.847], [3.984, 5.195, 18.953], [1.126, 4.183, 18.954], [6.127, 3.169, 18.96], [4.699, 8.222, 18.939], [1.842, 7.216, 18.944], [6.844, 6.205, 18.943], [5.416, 11.25, 18.956], [2.555, 10.239, 18.947], [7.558, 9.232, 18.948], [3.271, 2.155, 18.96], [0.412, 1.139, 18.959], [3.551, 6.884, 20.993], [0.685, 5.873, 20.996], [5.693, 4.873, 20.998], [4.261, 9.906, 20.993], [1.408, 8.902, 20.992], [6.403, 7.882, 20.992], [4.98, 1.834, 21.0], [2.122, 0.815, 20.998], [7.126, 10.924, 20.996], [2.833, 3.857, 21.0], [7.838, 2.849, 21.0], [3.986, 5.191, 23.041], [1.126, 4.181, 23.048], [6.13, 3.176, 23.044], [4.7, 8.217, 23.034], [1.844, 7.207, 23.034], [6.844, 6.196, 23.044], [5.414, 11.262, 23.031], [2.555, 10.246, 23.031], [7.56, 9.233, 23.028], [3.271, 2.163, 23.043], [0.411, 1.152, 23.035], [2.306, 5.518, 24.162], [7.309, 4.514, 24.166], [4.451, 3.506, 24.165], [3.02, 8.552, 24.145], [0.168, 7.537, 24.15], [5.163, 6.525, 24.157], [3.738, 0.477, 24.149], [0.876, 10.578, 24.144], [5.879, 9.565, 24.137], [1.591, 2.495, 24.16], [6.59, 1.486, 24.154]]}, "structure_relaxed_in_r2scan": {"lattice_angstrom": [[7.861, 0.0, 0.0], [0.0, 11.122, 0.0], [0.379, -4.136, 41.925]], "species": ["Ti", "Ti", "Ti", "Ti", "Ti", "Ti", "Ti", "Ti", "Ti", "Ti", "Ti", "C", "C", "C", "C", "C", "C", "C", "C", "C", "C", "C", "Ti", "Ti", "Ti", "Ti", "Ti", "Ti", "Ti", "Ti", "Ti", "Ti", "Ti", "P", "As", "As", "As", "Ga", "Ga", "Ga", "As", "Ga", "Ga", "P", "P", "Ga", "Ga", "P", "P", "Ga", "Ga", "Ga", "As", "Ga", "Ga", "As", "As", "As", "Ga", "P", "Ga", "P", "Ga", "P", "Ga", "P", "As", "Ga", "As", "Ga", "As", "Ga", "As", "Ga", "Ga", "P", "Ga", "P", "Ga", "P", "Ga", "P", "As", "Ga", "As", "Ga", "As", "Ga", "As", "Ga", "Ga", "P", "Ga", "P", "Ga", "P", "Ga", "P", "As", "Ga", "As", "Ga", "As", "Ga", "As", "Ga", "Ga", "P", "Ga", "P", "Ga", "P", "Ga", "P", "As", "As", "As", "Ga", "As", "Ga", "Ga", "Ga", "Ga", "P", "Ga", "Ga", "P", "P", "Ga", "P", "Ga", "As", "Ga", "Ga", "Ga", "As", "As", "As", "As", "Ti", "Ti", "Ti", "Ti", "Ti", "Ti", "Ti", "Ti", "Ti", "Ti", "Ti", "C", "C", "C", "C", "C", "C", "C", "C", "C", "C", "C", "Ti", "Ti", "Ti", "Ti", "Ti", "Ti", "Ti", "Ti", "Ti", "Ti", "Ti", "C", "C", "C", "C", "C", "C", "C", "C", "C", "C", "C", "Ti", "Ti", "Ti", "Ti", "Ti", "Ti", "Ti", "Ti", "Ti", "Ti", "Ti", "Si", "Si", "Si", "Si", "Si", "Si", "Si", "Si", "Si", "Si", "Si", "Ti", "Ti", "Ti", "Ti", "Ti", "Ti", "Ti", "Ti", "Ti", "Ti", "Ti", "C", "C", "C", "C", "C", "C", "C", "C", "C", "C", "C"], "cartesian_positions_angstrom": [[3.826, 2.924, -16.539], [5.986, 0.891, -16.517], [0.969, 1.889, -16.511], [1.685, 4.938, -16.51], [6.689, 3.938, -16.513], [3.111, 10.992, -16.497], [7.397, 6.959, -16.501], [5.258, 8.98, -16.487], [2.411, 7.977, -16.481], [0.269, 10.002, -16.48], [4.555, 5.968, -16.488], [4.298, 1.228, -15.243], [7.874, 5.274, -15.237], [7.165, 2.235, -15.231], [2.152, 3.251, -15.208], [5.028, 4.294, -15.189], [3.604, 9.33, -15.156], [0.749, 8.318, -15.172], [6.46, 10.332, -15.169], [2.875, 6.302, -15.181], [5.724, 7.294, -15.175], [1.449, 11.333, -15.148], [5.449, 2.55, -14.202], [2.647, 1.607, -14.154], [0.44, 3.57, -14.152], [6.933, 8.654, -14.131], [4.771, 10.696, -14.111], [1.18, 6.596, -14.129], [3.368, 4.6, -14.112], [7.627, 0.583, -14.056], [1.911, 9.648, -14.034], [6.224, 5.646, -14.041], [4.055, 7.616, -14.018], [4.341, 5.838, -12.254], [3.875, 2.84, -12.169], [0.303, 5.025, -12.133], [0.038, 9.98, -12.052], [6.156, 1.605, -11.962], [1.258, 2.271, -11.937], [1.993, 7.97, -11.887], [3.759, 9.881, -11.944], [5.805, 8.028, -11.847], [4.035, 5.815, -9.897], [1.762, 1.328, -9.803], [2.019, 7.06, -9.715], [0.07, 5.737, -9.821], [3.769, 11.136, -9.823], [5.995, 7.112, -9.68], [5.868, 1.136, -9.714], [7.819, 10.937, -9.728], [5.882, 2.716, -7.927], [1.924, 2.741, -7.906], [3.922, 4.161, -8.043], [2.006, 8.285, -7.725], [5.893, 8.357, -7.722], [7.833, 4.18, -7.939], [3.905, 9.754, -7.814], [0.039, 9.666, -7.715], [7.874, 0.103, -5.869], [5.867, 6.914, -5.863], [7.84, 5.584, -5.921], [5.897, 1.424, -5.908], [3.932, 0.085, -5.88], [1.972, 6.882, -5.852], [3.928, 5.534, -5.962], [1.976, 1.435, -5.904], [7.861, 9.732, -3.931], [5.896, 8.293, -3.931], [7.861, 4.171, -3.931], [5.896, 2.732, -3.931], [3.93, 9.732, -3.931], [1.965, 8.293, -3.931], [3.93, 4.171, -3.931], [1.965, 2.732, -3.931], [7.861, 0.049, -1.965], [5.896, 6.951, -1.965], [7.861, 5.61, -1.965], [5.896, 1.39, -1.965], [3.93, 0.049, -1.965], [1.965, 6.951, -1.965], [3.93, 5.61, -1.965], [1.965, 1.39, -1.965], [7.861, 9.732, 0.0], [5.896, 8.293, 0.0], [7.861, 4.171, 0.0], [5.896, 2.732, 0.0], [3.93, 9.732, 0.0], [1.965, 8.293, 0.0], [3.93, 4.171, 0.0], [1.965, 2.732, 0.0], [7.861, 0.049, 1.965], [5.896, 6.951, 1.965], [7.861, 5.61, 1.965], [5.896, 1.39, 1.965], [3.93, 0.049, 1.965], [1.965, 6.951, 1.965], [3.93, 5.61, 1.965], [1.965, 1.39, 1.965], [7.861, 9.732, 3.931], [5.896, 8.293, 3.931], [7.861, 4.171, 3.931], [5.896, 2.732, 3.931], [3.93, 9.732, 3.931], [1.965, 8.293, 3.931], [3.93, 4.171, 3.931], [1.965, 2.732, 3.931], [7.856, 0.081, 5.885], [5.899, 6.882, 5.856], [7.856, 5.536, 5.95], [5.9, 1.435, 5.906], [3.941, 0.103, 5.867], [1.934, 6.916, 5.866], [3.905, 5.583, 5.923], [1.963, 1.418, 5.91], [3.967, 9.669, 7.714], [7.829, 9.751, 7.822], [3.888, 4.188, 7.95], [1.963, 8.359, 7.726], [7.851, 4.133, 8.006], [5.925, 8.283, 7.732], [5.83, 2.738, 7.912], [1.96, 2.696, 7.935], [3.888, 10.915, 9.745], [1.941, 1.12, 9.736], [0.1, 5.818, 9.79], [7.688, 11.142, 9.828], [2.053, 7.139, 9.7], [5.935, 7.043, 9.717], [3.977, 5.729, 9.857], [5.683, 1.324, 9.812], [1.8, 8.125, 11.856], [7.637, 9.902, 11.953], [5.964, 7.896, 11.916], [5.205, 2.235, 11.966], [2.263, 1.554, 11.994], [3.955, 9.912, 12.07], [4.224, 4.967, 12.163], [0.423, 5.724, 12.211], [7.833, 2.772, 12.208], [0.151, 7.535, 14.06], [5.854, 9.56, 14.066], [2.328, 5.542, 14.097], [3.715, 0.496, 14.092], [0.87, 10.598, 14.135], [5.136, 6.509, 14.161], [7.308, 4.494, 14.174], [3.022, 8.563, 14.163], [4.391, 3.481, 14.189], [6.597, 1.516, 14.18], [1.539, 2.456, 14.244], [5.401, 11.244, 15.18], [1.82, 7.202, 15.207], [7.557, 9.24, 15.183], [2.555, 10.238, 15.205], [4.703, 8.226, 15.205], [6.832, 6.211, 15.215], [1.119, 4.199, 15.231], [6.103, 3.155, 15.251], [3.257, 2.143, 15.271], [0.388, 1.129, 15.274], [3.968, 5.182, 15.277], [4.221, 9.91, 16.515], [0.647, 5.877, 16.526], [6.367, 7.888, 16.512], [1.351, 8.891, 16.521], [7.064, 10.901, 16.53], [3.492, 6.868, 16.536], [4.924, 1.797, 16.547], [2.784, 3.843, 16.555], [2.076, 0.795, 16.555], [5.637, 4.845, 16.551], [7.778, 2.824, 16.581], [2.308, 5.525, 17.821], [7.314, 4.512, 17.822], [4.454, 3.496, 17.834], [3.024, 8.553, 17.803], [0.167, 7.548, 17.802], [5.171, 6.538, 17.81], [3.742, 0.459, 17.82], [0.879, 10.57, 17.808], [5.885, 9.563, 17.803], [1.594, 2.485, 17.838], [6.595, 1.47, 17.828], [3.989, 5.191, 18.936], [1.132, 4.182, 18.942], [6.134, 3.163, 18.949], [4.704, 8.22, 18.911], [1.846, 7.214, 18.932], [6.853, 6.2, 18.924], [5.418, 11.246, 18.935], [2.56, 10.233, 18.927], [7.562, 9.222, 18.927], [3.276, 2.146, 18.944], [0.414, 1.129, 18.94], [3.553, 6.889, 20.977], [0.682, 5.869, 20.981], [5.699, 4.882, 20.982], [4.252, 9.878, 20.975], [1.402, 8.9, 20.976], [6.397, 7.88, 20.973], [4.984, 1.82, 20.984], [2.115, 0.793, 20.983], [7.127, 10.913, 20.978], [2.847, 3.864, 20.989], [7.835, 2.834, 20.986], [3.987, 5.184, 23.033], [1.131, 4.181, 23.039], [6.133, 3.172, 23.027], [4.703, 8.211, 23.027], [1.846, 7.205, 23.025], [6.85, 6.194, 23.035], [5.417, 11.257, 23.016], [2.558, 10.237, 23.018], [7.56, 9.225, 23.02], [3.28, 2.153, 23.031], [0.413, 1.142, 23.026], [2.311, 5.52, 24.156], [7.312, 4.511, 24.154], [4.454, 3.503, 24.154], [3.023, 8.549, 24.139], [0.17, 7.539, 24.143], [5.168, 6.528, 24.153], [3.738, 0.47, 24.139], [0.879, 10.574, 24.133], [5.881, 9.565, 24.13], [1.596, 2.494, 24.142], [6.593, 1.481, 24.138]]}}, {"contact_face": "(0001)", "contact_strains_percent": [4.7, -3.9], "area_angstrom2": 65.6, "formula": "C48As23Ga39P18Si16Ti72", "electron_barrier_eV": 0.68, "hole_barrier_eV": 1.13, "interface_energy_J_per_m2": -0.75, "k_mesh": [6, 2, 1], "largest_force_eV_per_angstrom": 0.039, "relaxation_settled": true, "thickest_mixed_layer_angstrom": 0.0, "contact_atoms": 136, "contact_atoms_over_3.6_angstrom_from_the_semiconductors": 107, "structure_from_the_learned_potential": {"lattice_angstrom": [[0.0, 5.561, 0.0], [-11.791, 0.0, 0.0], [1.351, -2.519, 50.595]], "species": ["Ti", "Ti", "Ti", "Ti", "Ti", "Ti", "Ti", "Ti", "C", "C", "C", "C", "C", "C", "C", "C", "Ti", "Ti", "Ti", "Ti", "Ti", "Ti", "Ti", "Ti", "As", "As", "As", "Ga", "As", "Ga", "Ga", "P", "Ga", "P", "P", "Ga", "Ga", "Ga", "Ga", "Ga", "As", "As", "As", "Ga", "P", "Ga", "P", "Ga", "P", "As", "Ga", "As", "Ga", "As", "Ga", "Ga", "P", "Ga", "P", "Ga", "P", "As", "Ga", "As", "Ga", "As", "Ga", "Ga", "P", "Ga", "P", "Ga", "P", "As", "Ga", "As", "Ga", "As", "Ga", "Ga", "P", "Ga", "P", "Ga", "P", "As", "As", "As", "Ga", "Ga", "Ga", "Ga", "Ga", "P", "P", "Ga", "P", "Ga", "Ga", "As", "As", "As", "Ga", "As", "Ti", "Ti", "Ti", "Ti", "Ti", "Ti", "Ti", "Ti", "C", "C", "C", "C", "C", "C", "C", "C", "Ti", "Ti", "Ti", "Ti", "Ti", "Ti", "Ti", "Ti", "C", "C", "C", "C", "C", "C", "C", "C", "Ti", "Ti", "Ti", "Ti", "Ti", "Ti", "Ti", "Ti", "Si", "Si", "Si", "Si", "Si", "Si", "Si", "Si", "Ti", "Ti", "Ti", "Ti", "Ti", "Ti", "Ti", "Ti", "C", "C", "C", "C", "C", "C", "C", "C", "Ti", "Ti", "Ti", "Ti", "Ti", "Ti", "Ti", "Ti", "C", "C", "C", "C", "C", "C", "C", "C", "Ti", "Ti", "Ti", "Ti", "Ti", "Ti", "Ti", "Ti", "Si", "Si", "Si", "Si", "Si", "Si", "Si", "Si", "Ti", "Ti", "Ti", "Ti", "Ti", "Ti", "Ti", "Ti", "C", "C", "C", "C", "C", "C", "C", "C"], "cartesian_positions_angstrom": [[-5.688, 4.462, -16.498], [-4.208, 1.7, -16.49], [-2.733, 4.47, -16.478], [-7.173, 1.702, -16.476], [-8.643, 4.48, -16.456], [-1.255, 1.71, -16.443], [-11.58, 4.49, -16.432], [-10.116, 1.711, -16.425], [-5.685, 2.618, -15.226], [-4.202, 5.373, -15.213], [-7.169, 5.395, -15.186], [-2.741, 2.627, -15.182], [-1.26, 5.424, -15.133], [-8.634, 2.629, -15.139], [-10.109, 5.433, -15.108], [-11.584, 2.638, -15.095], [-5.677, 0.728, -14.175], [-2.756, 0.768, -14.118], [-7.124, 3.553, -14.105], [-4.235, 3.534, -14.099], [-1.3, 3.596, -14.069], [-8.614, 0.78, -14.057], [-10.088, 3.61, -14.042], [-11.586, 0.786, -14.018], [-5.637, 4.63, -12.096], [-3.015, 4.647, -12.066], [-8.43, 4.532, -12.051], [-6.061, 2.09, -11.983], [-11.674, 4.321, -11.983], [-1.855, 2.189, -11.918], [-9.874, 2.209, -11.871], [-5.905, 1.318, -9.78], [-3.837, 5.619, -9.83], [-1.897, 1.419, -9.726], [-9.84, 1.396, -9.71], [-11.765, 5.584, -9.822], [-7.926, 5.575, -9.811], [-5.896, 2.709, -7.876], [-1.932, 2.757, -7.797], [-9.837, 2.747, -7.782], [-3.922, 4.133, -7.914], [-7.86, 4.131, -7.878], [-11.778, 4.178, -7.85], [-7.846, 0.036, -5.901], [-9.818, 1.372, -5.875], [-3.936, 0.026, -5.915], [-5.889, 1.386, -5.905], [0.001, 0.054, -5.881], [-1.97, 1.376, -5.885], [-7.861, 4.171, -3.931], [-9.826, 2.732, -3.931], [-3.93, 4.171, -3.931], [-5.896, 2.732, -3.931], [0.0, 4.171, -3.931], [-1.965, 2.732, -3.931], [-7.861, 0.049, -1.965], [-9.826, 1.39, -1.965], [-3.93, 0.049, -1.965], [-5.896, 1.39, -1.965], [0.0, 0.049, -1.965], [-1.965, 1.39, -1.965], [-7.861, 4.171, 0.0], [-9.826, 2.732, 0.0], [-3.93, 4.171, 0.0], [-5.896, 2.732, 0.0], [0.0, 4.171, 0.0], [-1.965, 2.732, 0.0], [-7.861, 0.049, 1.965], [-9.826, 1.39, 1.965], [-3.93, 0.049, 1.965], [-5.896, 1.39, 1.965], [0.0, 0.049, 1.965], [-1.965, 1.39, 1.965], [-7.861, 4.171, 3.931], [-9.826, 2.732, 3.931], [-3.93, 4.171, 3.931], [-5.896, 2.732, 3.931], [0.0, 4.171, 3.931], [-1.965, 2.732, 3.931], [-7.84, 0.028, 5.908], [-9.818, 1.362, 5.867], [-3.954, 0.021, 5.919], [-5.895, 1.395, 5.926], [-0.006, 0.061, 5.867], [-1.982, 1.37, 5.878], [-0.002, 4.173, 7.815], [-7.878, 4.114, 7.88], [-3.929, 4.129, 7.919], [-9.851, 2.749, 7.763], [-1.953, 2.759, 7.78], [-5.902, 2.692, 7.939], [-11.781, 5.63, 9.724], [-7.991, 5.555, 9.805], [-9.871, 1.444, 9.707], [-1.902, 1.448, 9.72], [-3.806, 5.582, 9.856], [-5.915, 1.189, 9.798], [-10.071, 2.282, 11.883], [-1.632, 2.273, 11.892], [-11.731, 4.594, 11.977], [-8.61, 4.582, 12.04], [-3.052, 4.571, 12.05], [-6.147, 1.722, 12.043], [-5.781, 4.341, 12.14], [-10.207, 5.698, 13.986], [-1.423, 5.702, 13.996], [-11.71, 2.906, 14.028], [-7.238, 5.651, 14.095], [-4.377, 5.639, 14.118], [-8.695, 2.907, 14.1], [-2.909, 2.922, 14.145], [-5.801, 2.883, 14.278], [-11.706, 1.047, 15.084], [-10.219, 3.844, 15.099], [-1.397, 3.848, 15.116], [-8.75, 1.039, 15.135], [-2.872, 1.043, 15.151], [-7.282, 3.834, 15.239], [-5.81, 1.006, 15.267], [-4.331, 3.848, 15.261], [-11.703, 4.767, 16.411], [-10.238, 1.971, 16.422], [-1.378, 1.969, 16.436], [-8.77, 4.766, 16.456], [-2.846, 4.773, 16.477], [-7.301, 1.944, 16.507], [-4.322, 1.944, 16.516], [-5.813, 4.768, 16.526], [-5.81, 2.885, 17.798], [-4.324, 5.677, 17.8], [-8.771, 2.897, 17.753], [-7.295, 5.676, 17.793], [-11.702, 2.905, 17.717], [-10.239, 5.686, 17.731], [-2.845, 2.897, 17.763], [-1.374, 5.688, 17.739], [-5.81, 1.054, 18.903], [-4.323, 3.828, 18.877], [-8.775, 1.057, 18.862], [-7.295, 3.828, 18.873], [-11.7, 1.066, 18.832], [-10.24, 3.841, 18.831], [-2.84, 1.058, 18.871], [-1.372, 3.84, 18.837], [-7.312, 2.045, 20.892], [-5.812, 4.796, 20.894], [-10.251, 2.056, 20.879], [-8.787, 4.809, 20.884], [-1.36, 2.056, 20.881], [-11.701, 4.822, 20.876], [-4.312, 2.045, 20.894], [-2.832, 4.807, 20.886], [-5.813, 1.052, 22.896], [-4.335, 3.832, 22.906], [-8.766, 1.052, 22.903], [-7.29, 3.832, 22.906], [-11.708, 1.053, 22.908], [-10.238, 3.834, 22.912], [-2.859, 1.052, 22.903], [-1.387, 3.834, 22.912], [-5.812, 2.893, 24.005], [-4.337, 5.676, 24.005], [-8.762, 2.893, 24.009], [-7.287, 5.676, 24.004], [-11.708, 2.894, 24.014], [-10.236, 5.676, 24.011], [-2.863, 2.894, 24.011], [-1.39, 5.676, 24.012], [-7.286, 1.964, 25.296], [-5.813, 4.747, 25.297], [-10.235, 1.965, 25.3], [-8.761, 4.747, 25.298], [-1.391, 1.965, 25.302], [-11.709, 4.747, 25.302], [-4.339, 1.964, 25.298], [-2.865, 4.747, 25.302], [-5.814, 1.035, 26.591], [-4.34, 3.817, 26.592], [-8.76, 1.037, 26.59], [-7.287, 3.817, 26.589], [-11.708, 1.037, 26.594], [-10.234, 3.818, 26.59], [-2.865, 1.035, 26.595], [-1.391, 3.817, 26.594], [-5.816, 2.88, 27.692], [-4.341, 5.66, 27.698], [-8.762, 2.881, 27.69], [-7.29, 5.661, 27.692], [-11.706, 2.881, 27.694], [-10.233, 5.661, 27.693], [-2.865, 2.88, 27.696], [-1.389, 5.661, 27.698], [-7.302, 1.889, 29.72], [-5.83, 4.665, 29.716], [-10.224, 1.888, 29.724], [-8.765, 4.664, 29.723], [-1.371, 1.893, 29.718], [-11.687, 4.665, 29.721], [-4.344, 1.894, 29.714], [-2.855, 4.665, 29.714], [-5.82, 2.88, 31.736], [-4.34, 5.656, 31.722], [-8.762, 2.882, 31.758], [-7.295, 5.659, 31.747], [-11.695, 2.882, 31.75], [-10.227, 5.661, 31.759], [-2.858, 2.88, 31.728], [-1.377, 5.658, 31.733], [-5.818, 1.03, 32.829], [-4.339, 3.811, 32.822], [-8.762, 1.035, 32.862], [-7.293, 3.813, 32.853], [-11.696, 1.034, 32.85], [-10.228, 3.815, 32.867], [-2.858, 1.028, 32.818], [-1.378, 3.813, 32.836]]}, "structure_relaxed_in_r2scan": {"lattice_angstrom": [[0.0, 5.561, 0.0], [-11.791, 0.0, 0.0], [1.466, -2.478, 50.578]], "species": ["Ti", "Ti", "Ti", "Ti", "Ti", "Ti", "Ti", "Ti", "C", "C", "C", "C", "C", "C", "C", "C", "Ti", "Ti", "Ti", "Ti", "Ti", "Ti", "Ti", "Ti", "As", "As", "As", "Ga", "As", "Ga", "Ga", "P", "Ga", "P", "P", "Ga", "Ga", "Ga", "Ga", "Ga", "As", "As", "As", "Ga", "P", "Ga", "P", "Ga", "P", "As", "Ga", "As", "Ga", "As", "Ga", "Ga", "P", "Ga", "P", "Ga", "P", "As", "Ga", "As", "Ga", "As", "Ga", "Ga", "P", "Ga", "P", "Ga", "P", "As", "Ga", "As", "Ga", "As", "Ga", "Ga", "P", "Ga", "P", "Ga", "P", "As", "As", "As", "Ga", "Ga", "Ga", "Ga", "Ga", "P", "P", "Ga", "P", "Ga", "Ga", "As", "As", "As", "Ga", "As", "Ti", "Ti", "Ti", "Ti", "Ti", "Ti", "Ti", "Ti", "C", "C", "C", "C", "C", "C", "C", "C", "Ti", "Ti", "Ti", "Ti", "Ti", "Ti", "Ti", "Ti", "C", "C", "C", "C", "C", "C", "C", "C", "Ti", "Ti", "Ti", "Ti", "Ti", "Ti", "Ti", "Ti", "Si", "Si", "Si", "Si", "Si", "Si", "Si", "Si", "Ti", "Ti", "Ti", "Ti", "Ti", "Ti", "Ti", "Ti", "C", "C", "C", "C", "C", "C", "C", "C", "Ti", "Ti", "Ti", "Ti", "Ti", "Ti", "Ti", "Ti", "C", "C", "C", "C", "C", "C", "C", "C", "Ti", "Ti", "Ti", "Ti", "Ti", "Ti", "Ti", "Ti", "Si", "Si", "Si", "Si", "Si", "Si", "Si", "Si", "Ti", "Ti", "Ti", "Ti", "Ti", "Ti", "Ti", "Ti", "C", "C", "C", "C", "C", "C", "C", "C"], "cartesian_positions_angstrom": [[-5.838, 4.459, -16.479], [-4.358, 1.704, -16.471], [-2.885, 4.473, -16.453], [-7.321, 1.705, -16.468], [-8.793, 4.477, -16.448], [-1.409, 1.713, -16.427], [-11.734, 4.484, -16.421], [-10.267, 1.714, -16.423], [-5.838, 2.614, -15.198], [-4.358, 5.377, -15.184], [-7.32, 5.381, -15.18], [-2.89, 2.63, -15.161], [-1.412, 5.428, -15.125], [-8.788, 2.633, -15.151], [-10.264, 5.435, -15.12], [-11.735, 2.633, -15.095], [-5.84, 0.736, -14.169], [-2.902, 0.788, -14.1], [-7.29, 3.546, -14.086], [-4.384, 3.542, -14.083], [-1.442, 3.597, -14.051], [-8.774, 0.794, -14.087], [-10.24, 3.606, -14.049], [-11.735, 0.778, -14.033], [-5.834, 4.612, -12.09], [-3.132, 4.685, -12.078], [-8.557, 4.659, -12.083], [-5.892, 2.073, -11.989], [-11.759, 4.38, -12.032], [-2.028, 2.239, -11.896], [-9.818, 2.269, -11.873], [-5.89, 1.318, -9.776], [-3.851, 5.593, -9.817], [-1.931, 1.412, -9.719], [-9.849, 1.407, -9.714], [-11.785, 5.59, -9.862], [-7.925, 5.592, -9.827], [-5.895, 2.711, -7.874], [-1.935, 2.757, -7.796], [-9.846, 2.757, -7.793], [-3.924, 4.135, -7.879], [-7.861, 4.14, -7.879], [-11.787, 4.196, -7.858], [-7.85, 0.04, -5.911], [-9.82, 1.382, -5.874], [-3.936, 0.04, -5.912], [-5.893, 1.39, -5.896], [0.003, 0.06, -5.887], [-1.965, 1.382, -5.875], [-7.861, 4.171, -3.931], [-9.826, 2.732, -3.931], [-3.93, 4.171, -3.931], [-5.896, 2.732, -3.931], [0.0, 4.171, -3.931], [-1.965, 2.732, -3.931], [-7.861, 0.049, -1.965], [-9.826, 1.39, -1.965], [-3.93, 0.049, -1.965], [-5.896, 1.39, -1.965], [0.0, 0.049, -1.965], [-1.965, 1.39, -1.965], [-7.861, 4.171, 0.0], [-9.826, 2.732, 0.0], [-3.93, 4.171, 0.0], [-5.896, 2.732, 0.0], [0.0, 4.171, 0.0], [-1.965, 2.732, 0.0], [-7.861, 0.049, 1.965], [-9.826, 1.39, 1.965], [-3.93, 0.049, 1.965], [-5.896, 1.39, 1.965], [0.0, 0.049, 1.965], [-1.965, 1.39, 1.965], [-7.861, 4.171, 3.931], [-9.826, 2.732, 3.931], [-3.93, 4.171, 3.931], [-5.896, 2.732, 3.931], [0.0, 4.171, 3.931], [-1.965, 2.732, 3.931], [-7.831, 0.037, 5.916], [-9.807, 1.375, 5.866], [-3.942, 0.036, 5.918], [-5.886, 1.404, 5.922], [0.008, 0.07, 5.869], [-1.968, 1.376, 5.867], [0.014, 4.183, 7.81], [-7.855, 4.14, 7.89], [-3.909, 4.142, 7.895], [-9.83, 2.76, 7.771], [-1.934, 2.76, 7.774], [-5.881, 2.706, 7.939], [-11.768, 5.624, 9.75], [-7.958, 5.591, 9.84], [-9.863, 1.451, 9.712], [-1.885, 1.449, 9.714], [-3.794, 5.591, 9.849], [-5.878, 1.22, 9.803], [-10.044, 2.314, 11.881], [-1.687, 2.309, 11.882], [-11.752, 4.618, 12.004], [-8.654, 4.658, 12.06], [-3.059, 4.656, 12.062], [-5.89, 1.702, 12.073], [-5.856, 4.421, 12.137], [-10.254, 5.72, 13.991], [-1.451, 5.72, 13.992], [-11.75, 2.936, 14.021], [-7.288, 5.687, 14.096], [-4.416, 5.688, 14.097], [-8.731, 2.934, 14.104], [-2.971, 2.937, 14.112], [-5.85, 2.928, 14.248], [-11.748, 1.094, 15.075], [-10.261, 3.875, 15.094], [-1.443, 3.876, 15.098], [-8.79, 1.087, 15.131], [-2.915, 1.087, 15.134], [-7.327, 3.883, 15.225], [-5.852, 1.06, 15.247], [-4.377, 3.887, 15.228], [-11.747, 4.804, 16.397], [-10.278, 2.012, 16.409], [-1.425, 2.012, 16.411], [-8.814, 4.807, 16.445], [-2.89, 4.809, 16.448], [-7.334, 1.989, 16.494], [-4.37, 1.989, 16.495], [-5.852, 4.807, 16.508], [-5.851, 2.929, 17.764], [-4.366, 5.717, 17.762], [-8.812, 2.936, 17.726], [-7.337, 5.716, 17.761], [-11.747, 2.941, 17.686], [-10.283, 5.722, 17.698], [-2.89, 2.936, 17.727], [-1.419, 5.723, 17.699], [-5.852, 1.091, 18.864], [-4.364, 3.871, 18.841], [-8.819, 1.096, 18.83], [-7.338, 3.871, 18.841], [-11.746, 1.102, 18.798], [-10.286, 3.878, 18.8], [-2.883, 1.097, 18.831], [-1.415, 3.879, 18.801], [-7.344, 2.055, 20.874], [-5.848, 4.806, 20.874], [-10.29, 2.058, 20.863], [-8.826, 4.816, 20.865], [-1.408, 2.059, 20.863], [-11.745, 4.831, 20.857], [-4.358, 2.054, 20.875], [-2.875, 4.817, 20.865], [-5.848, 1.093, 22.904], [-4.372, 3.873, 22.914], [-8.801, 1.093, 22.908], [-7.325, 3.873, 22.912], [-11.744, 1.095, 22.913], [-10.274, 3.876, 22.916], [-2.896, 1.094, 22.909], [-1.424, 3.876, 22.917], [-5.848, 2.932, 24.005], [-4.373, 5.715, 24.004], [-8.798, 2.932, 24.006], [-7.324, 5.714, 24.002], [-11.744, 2.933, 24.01], [-10.272, 5.714, 24.009], [-2.899, 2.933, 24.008], [-1.426, 5.715, 24.01], [-7.322, 2.005, 25.288], [-5.848, 4.788, 25.289], [-10.27, 2.005, 25.291], [-8.796, 4.788, 25.29], [-1.426, 2.006, 25.292], [-11.744, 4.788, 25.292], [-4.374, 2.005, 25.289], [-2.9, 4.789, 25.292], [-5.848, 1.079, 26.573], [-4.374, 3.861, 26.572], [-8.796, 1.079, 26.572], [-7.322, 3.861, 26.57], [-11.743, 1.079, 26.574], [-10.27, 3.86, 26.573], [-2.9, 1.079, 26.575], [-1.426, 3.861, 26.574], [-5.849, 2.921, 27.665], [-4.374, 5.701, 27.672], [-8.795, 2.918, 27.665], [-7.324, 5.7, 27.67], [-11.742, 2.918, 27.667], [-10.269, 5.698, 27.671], [-2.9, 2.921, 27.666], [-1.424, 5.7, 27.672], [-7.332, 1.98, 29.715], [-5.858, 4.734, 29.709], [-10.267, 1.971, 29.719], [-8.802, 4.744, 29.714], [-1.417, 1.978, 29.715], [-11.734, 4.744, 29.714], [-4.374, 1.979, 29.712], [-2.89, 4.737, 29.709], [-5.853, 2.921, 31.75], [-4.374, 5.698, 31.735], [-8.8, 2.923, 31.771], [-7.332, 5.701, 31.752], [-11.736, 2.923, 31.769], [-10.268, 5.702, 31.768], [-2.895, 2.921, 31.748], [-1.415, 5.701, 31.749], [-5.853, 1.074, 32.837], [-4.374, 3.856, 32.839], [-8.8, 1.082, 32.867], [-7.329, 3.861, 32.858], [-11.737, 1.081, 32.864], [-10.268, 3.864, 32.872], [-2.894, 1.073, 32.836], [-1.417, 3.86, 32.855]]}}], "notes_on_the_results": {"notes": ["a negative interface energy may mean that the two crystals gain by reacting, or may come from where a free chemical potential was put in its range. The barrier is that of the arrangements found, and another search could give a different one", "the search could add or remove atoms at the chemical potentials given, as if from a reservoir, and the interface energy includes what that gained; had the two crystals been their only source, with pure elements left over or the alloy's proportions shifted, the same cells would give 1.25 J/m², or less if those elements reacted in turn"]}, "run_times": ["structure search with the learned potential PET-MAD, 3 runs (216 to 227 atoms): 1,173 to 1,887 s each on 16 vCPUs (AMD EPYC).", "r²SCAN relaxation in our DFT code, 3 runs (216 to 227 atoms): 417 to 1,611 s each on 16 vCPUs (AMD EPYC).", "r²SCAN single point in our DFT code (217 atoms): 378 s on 60 vCPUs (AMD EPYC).", "r²SCAN single point in our DFT code, 2 runs (216 to 227 atoms): 161 to 322 s each on 60 vCPUs (AMD EPYC, Intel Xeon)."]}